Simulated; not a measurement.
{"formula": "Sr2YRuO6", "space_group": "P2_1/c", "property": "vacancy", "of": {"defect": "Ru vacancy", "ends_as": "Y on Ru's site beside a vacancy of Y", "charge": 0}, "method": {"name": "r²SCAN supercell, relaxed in a fixed cell", "program": "dft", "known_error": "In 25 pure metals the vacancy's energy was 0.3 eV from the measured one on average and up to 1.1 eV off, and five vacancies other than O's in compounds with a gap were 0.2 to 1.1 eV too low; no alloy or metallic compound was checked, and of magnetic compounds only two oxides, whose O vacancies were 0.3 and 0.9 eV too high."}, "notes": ["It is in an antiferromagnetic supercell of 80 atoms that repeats every 11.5 Å.", "In the compound the chemical potential of Ru is at most its element's, and wherever it is lower, the vacancy costs less by as much.", "Only the neutral defect was calculated, though in a crystal with a gap a charged one may cost less.", "The remaining notes are on the crystal's structure and ground state.", "r²SCAN can choose the wrong magnetic order, or give one to a crystal that really has none."], "caution": "Some of these results are doubtful; see the notes after them.", "structure": {"cell": {"a": 5.767, "b": 5.808, "c": 9.969, "beta": 124.98}, "sites": [["Sr", "4e", 0.2585, 0.0338, 0.7508], ["Y", "2a", 0, 0, 0], ["Ru", "2d", 0.5, 0, 0.5], ["O", "4e", 0.1944, 0.0176, 0.2667], ["O", "4e", 0.2694, 0.6999, 0.0375], ["O", "4e", 0.3425, 0.2302, 0.0394]], "relaxed_in": "r²SCAN", "starting_structure": "a calculated one from the Materials Project"}, "values": {"formation_energy_with_its_atom_put_in_its_element_eV": 9.16, "the_same_with_no_atom_moved_eV": 12.67, "element_as": "hcp Ru (space group P6_3/mmc)", "change_of_net_moment_muB": null}, "ground_state": {"method": "r²SCAN", "program": "dft", "energy_above_hull_meV_per_atom": 0, "magnetic_order": "antiferromagnetic"}, "notes_on_the_results": {"notes": ["Relaxing moves the nearest atoms: 6 O by 0.24 Å outwards on average. One Y atom moves into the empty site and leaves its own, so the defect is an antisite beside a vacancy of Y. The distances that shorten by 0.4 Å or more, to under 3.6 Å, are 1 O–Y from 6.01 to 2.13 Å, 2 O–Y from 4.80 to 2.20 Å, 2 O–Y from 4.24 to 2.21 Å, 1 Sr–Y from 6.69 to 3.44 Å, 1 Sr–Y from 6.74 to 3.59 Å, 2 O–Sr from 3.26 to 2.82 Å and 3 more, which may include new bonds.", "The vacancy puts spin on anions, and its direction against the crystal's spins wasn't searched, so its moment is unsure. The crystal's gap in r²SCAN is 1.10 eV, and the vacancy leaves 3.0 empty states in it, about 0.7 eV above the valence band, and 4.0 empty states about 0.1 eV above the valence band. Further empty levels lie down to about 0.2 eV under the conduction band.", "Many real oxides, nitrides and halides trap a hole on one or two anions beside a cation's vacancy, and a functional without exact exchange tends to spread it. So such a vacancy's empty levels may lie much deeper in the gap, and nothing here shows that it is a shallow acceptor.", "One Sr lies 6.7 Å away, about as far as the supercell reaches, yet its bond to one O, which is 4.4 Å from the defect, goes from 2.90 to 3.10 Å. So the distortion may be that of the defect and its copies together, and a lone one's may differ. Those distances are from the nearer of the moved atom's old and new sites. A learned potential (PET-OMat) gave DFT its first guess. It also pushed the atoms around this vacancy to look for other minima, and the lowest that it reached in that way led DFT to a higher form. Nine further starting structures for DFT had a new bond or two between the vacancy's anions, or one anion moved into the empty site. Those gave no clearly lower form. The potential also relaxed nearby atoms of other elements into the empty site. Only its lowest result was a further starting structure for DFT, with one Y moved in from 4.1 Å away. That led to the lowest form. No run began with a new bond between the anions around the site that the Y left, which might lower the form with the moved Y. A form with the site still empty could persist behind a barrier, which wasn't calculated. Such a search can miss a still lower form. Also relaxed: the same site from a starting structure with an anion in the empty site, 1.56 eV higher (its largest move is O's 1.98 Å and its shortest new contact is O–O at 1.39 Å); the same site from a starting structure with bonded anions, 1.61 eV higher (its largest move is O's 1.13 Å and its shortest new contact is O–O at 1.34 Å); the same site from a starting structure with an anion in the empty site, 1.79 eV higher (its largest move is O's 2.05 Å and its shortest new contact is O–O at 1.40 Å); the same site from a starting structure with an anion in the empty site, 1.85 eV higher; the same site from a starting structure with bonded anions, 2.06 eV higher; the same site from a starting structure with bonded anions, 2.10 eV higher; the same site from a pushed guess, 2.14 eV higher; the same site from a starting structure with bonded anions, 2.17 eV higher; the same site from a starting structure with bonded anions, 2.22 eV higher; the same site from its first guess, 2.83 eV higher; the same site from the undistorted crystal, 2.87 eV higher. Part of that comparison is only on the relaxation's coarser k-points.", "The remaining notes are on the crystal's structure and ground state.", "Without a U, the gap in r²SCAN of a compound with moments on an open d shell can be several times too narrow.", "The ground state leaves out spin–orbit coupling, which is strong on Ru, and can change or remove the moments, and with them the order and any gap."]}, "run_times": {"this_property": ["The learned potential PET-OMat, relaxations of a supercell with a vacancy (79 atoms, 1 defect position): 72 s on 16 vCPUs (AMD EPYC).", "r²SCAN relaxation in a fixed cell, 12 runs (79 atoms, 6 k-points, spin-polarised): from 81 s (9 steps) to 4.0 min (23 steps) on 16 vCPUs (AMD EPYC), summing to 29 min.", "r²SCAN single point, 9 runs (spin-polarised): from 14 s (20 atoms, 64 k-points) to 82 s (79 atoms, 16 k-points) on 16 vCPUs (AMD EPYC), summing to 6.5 min.", "r²SCAN single point (20 atoms, 24 k-points, spin-polarised): 15 s on 4 vCPUs (AMD EPYC).", "r²SCAN relaxation in a fixed cell, 2 runs (6 k-points, spin-polarised): 2.7 min (79 atoms, 10 steps) and 2.9 min (80 atoms, 6 steps) on 16 vCPUs (Intel Xeon).", "r²SCAN single point, 3 runs (79 atoms, spin-polarised): from 2.4 min (6 k-points) to 20 min (16 k-points) on 4 vCPUs, summing to 29 min.", "Together these used 13 vCPU-hours.", "Its runs, timed or not, include those on the perfect crystal, but not any shared ones behind its element's energy.", "Besides those, the learned potential PET-OMat, relaxations with an atom of another element moved into the empty site: 8 min on 16 vCPUs (Intel Xeon), for 64 vacancies at once."]}}